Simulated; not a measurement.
{"step": "CH2CH* → CH2* + CH*", "face": "RhAl(110)", "about": "Part of a network of reactions for the thermal atomic layer deposition of RhAl on itself. The slab was cut from the crystal at rev-vdW-DF2's lattice (a = 2.990 Å), and is 6.4 Å thick, with its lowest 50% of atoms held and Al and Rh outermost. In rev-vdW-DF2 it had the lowest surface energy of 8 endings of 5 low-index faces that aren't polar, each in its smallest cell, at chemical potentials midway between those of the film's equilibria with its two neighbouring solids. In rev-vdW-DF2's tests of this slab with Cl, CO and an adatom, a finer k-mesh than the energies' moved an energy of adsorption by up to 0.04 eV (2.3%), a wider cell (where the site was the same) by 0.009 eV (0.5%), and more held layers by 0.06 eV (3.7%), where the percentages are of those energies' mean size.", "method": "Plane-wave PAW DFT in our DFT code. rev-vdW-DF2 made the structures and vibrations, from starts that learned potentials proposed, and r²SCAN+rVV10, optB88-vdW and RPBE are single points on those structures. optB88-vdW is close kin to rev-vdW-DF2, so their agreement shows little, and RPBE has no dispersion, so it binds large fragments too weakly. A star marks what is adsorbed. Each fragment is alone in its cell on a clean face, where a film that grows is crowded and rough. Energies are electronic, with no zero-point energy unless they say so. The slab is Al32Rh32, with its lowest 32 atoms held, in a cell of 1.01 nm² by 22.5 Å, with a dipole correction. Its k-mesh is 2×2 shifted for structures and 3×3 for energies, which are extrapolated from a Gaussian smearing of 0.2 eV. Each energy had a search for lower electronic states. rev-vdW-DF2's also tested for a magnet, and the other methods have spin only where it found one. Wavenumbers are with the slab held still, so by the reduced mass the stretch of a bond to one of its atoms is too low, by up to about half where that atom is much the lighter. Reactants and products are each at their lowest found, and apart, from runs that aren't among those timed here. Atoms count as bonded within 1.22 times the sum of their covalent radii plus 0.1 Å, and hollows of different stacking aren't told apart.", "search": "The learned potential PET-MAD began 18 scans and 40 guesses with the bonds half made, and refined the lowest, which it also tried at 24 other places. Another learned potential climbed from 32 copies of the lowest tops. DFT tried 2 of the lowest paths, and a lower one may exist. Moves between sites and conformers are taken to be faster than the step. One calculator jumped between all these structures, which is the likely cause of any warning on its trajectory's energy.", "known_errors": ["Against 15 barriers of small molecules on Ru, Rh, Ir and NiAl, derived from measurements (three are those of functionals that match molecular beams, one of them RPBE), the mean absolute error was 0.41 eV (46% of the mean size) in rev-vdW-DF2, 0.50 (55%) in r²SCAN+rVV10, 0.35 (39%) in optB88-vdW and 0.16 (18%) in RPBE. On average rev-vdW-DF2 put the 7 from the gas 0.56 eV (77%) too low, the 5 splittings on the surface 0.29 eV (31%) too low and the 3 recombinations 0.28 eV (22%) too high. In rev-vdW-DF2, 29 differences between them of over 0.2 eV (0.87 on average) were 58% off, and 86% had the right sign. So rev-vdW-DF2 missed our pass mark (0.2 eV and 25%, with differences under 50% off and 85% right in sign). RPBE met it. Trends between faces are barely tested. No measured case had a halogen, a precursor or a large ligand, or was on Mo or a silicide.", "A random 162 steps were searched again on PET-MAD alone, about three times as hard and from another seed. In rev-vdW-DF2 its top was over 0.1 eV lower (about 14% of a typical barrier) in 24, and that much higher in 11. Only 10 of the lower ones were converged saddles that lead to the products, and those were at most 0.5 eV lower.", "As a test of the program alone, VASP made r²SCAN+rVV10 single points on the same structures for 1099 steps of smaller fragments without spin. Its barriers differed from our DFT code's by a mean 0.004 eV (0.6% of their mean size), and by at most 0.03."], "outcome": "The top is a saddle that was converged on DFT's forces, with a negative curvature along its mode. DFT relaxations from its two sides gave the structures before and after it. Those could stop at 0.05 eV/Å, so either may be a shelf and no true minimum.", "top_above_the_reactants_eV": {"rev-vdW-DF2": 1.59, "r²SCAN+rVV10": 1.69, "optB88-vdW": 1.56, "RPBE": 1.68, "range": "0.13 eV, 8% of their mean size (0.13 eV without RPBE)"}, "reaction_energy_eV": {"rev-vdW-DF2": 1.03, "r²SCAN+rVV10": 1.01, "optB88-vdW": 0.99, "RPBE": 1.16, "range": "0.17 eV, 16% of their mean size (0.04 eV without RPBE)", "signs": "agree"}, "rates": {"about": "By transition-state theory, at kT/h over the highest in free energy of the top and the two sides, with no tunnelling, diffusion or count of equivalent paths. Where two fragments meet, a constant is per site, and is to be multiplied by both coverages. The adsorbate's atoms vibrate harmonically on a rigid slab, with imaginary modes and those under 50 cm⁻¹ raised to that, which understates the entropy of what is loosely bound.", "°C": [200, 300, 400], "forward": {"rev-vdW-DF2_zero_point_change_to_the_top_eV": -0.11, "rev-vdW-DF2_prefactor_over_the_top_at_300_°C_per_s": "7.9e+12", "log10_rate_constant_per_s": {"rev-vdW-DF2": [-3.0, -0.2, 1.9], "r²SCAN+rVV10": [-4.0, -1.0, 1.1], "optB88-vdW": [-2.7, 0.1, 2.1], "RPBE": [-3.9, -0.9, 1.2], "range": [1.3, 1.1, 1.0], "range_without_RPBE": [1.3, 1.1, 1.0]}}, "backward": {"rev-vdW-DF2_zero_point_change_to_the_top_eV": 0.01, "rev-vdW-DF2_prefactor_over_the_top_at_300_°C_per_s": "7.7e+12", "log10_rate_constant_per_s": {"rev-vdW-DF2": [6.8, 7.9, 8.7], "r²SCAN+rVV10": [5.6, 6.9, 7.8], "optB88-vdW": [6.6, 7.8, 8.5], "RPBE": [7.2, 8.3, 9.0], "range": [1.6, 1.4, 1.2], "range_without_RPBE": [1.2, 1.0, 0.9]}}}, "in_rev-vdW-DF2": {"apart": {"CH2CH*": "C to 1 Al and 2 Rh; C to 1 Rh", "CH2*": "C to 1 Al and 2 Rh", "CH*": "C to 2 Al and 2 Rh"}, "along_the_path": {"before": {"eV_against_the_top_on_the_structures_mesh": -1.24, "parting_C1–C3_Å": 1.36, "bonded": "C to 1 Al and 1 Rh"}, "top": {"eV_against_the_top_on_the_structures_mesh": 0.0, "parting_C1–C3_Å": 2.51, "bonded": "C to 1 Al and 2 Rh; C to 1 Al and 1 Rh"}, "after": {"eV_against_the_top_on_the_structures_mesh": -0.06, "parting_C1–C3_Å": 3.04, "bonded": "C to 1 Al and 2 Rh; C to 2 Al and 1 Rh"}}, "at_the_top": {"bonds_to_the_slab_Å": {"C1–Rh(s)": [2.01, 2.12], "C1–Al(s)": [2.03], "C3–Al(s)": [2.06], "C3–Rh(s)": [2.17]}, "own_bonds_Å": {"C1–H2": 1.09, "C3–H4": 1.1, "C3–H5": 1.1}, "bader_charge_e": -1.28, "bader_charges_e": {"C1": -0.73, "H2": 0.08, "C3": -0.67, "H4": 0.04, "H5": 0.01}, "work_function_eV": {"clean": 5.05, "with_it": 4.79}, "d_band_centre_of_the_bonded_atoms_when_clean_eV": -1.61, "largest_move_of_a_slab_atom_Å": 0.17, "wavenumbers_cm-1": "42 160 240 386 480 546 600 664 692 756 806 1349 2945 3018 3041", "structure_Å": "C1 0.00 0.00 1.23; H2 0.11 -0.07 2.32; C3 -2.37 0.72 1.58; H4 -2.47 1.54 2.32; H5 -2.34 -0.24 2.11; Al(s) -1.16 1.10 -0.03; Rh(s) -0.14 -1.48 -0.12; Rh(s) 1.44 0.84 -0.07; Rh(s) -3.70 1.00 -0.11"}}, "doubts": ["Some of these results are doubtful; see the notes after them."], "notes_on_the_results": {"doubts": ["On a rigid slab the saddle has no imaginary mode, so its lowest one is left out of the rates."]}, "run_times": ["a search for a fragment's poses with the learned potential PET-MAD (69 atoms): 73 s on 16 vCPUs (AMD EPYC).", "a search for a step's saddles with the learned potential PET-MAD (69 atoms): 775 s on 16 vCPUs (AMD EPYC).", "rev-vdW-DF2 search for a saddle and its ends in our DFT code, with the learned potential PET-MAD choosing the steps (69 atoms): 340 s on 16 vCPUs (AMD EPYC).", "rev-vdW-DF2 relaxation of a slab in our DFT code (64 atoms): 21 s on 16 vCPUs (AMD EPYC).", "rev-vdW-DF2 single point on a slab in our DFT code, with a search for lower electronic states, 3 runs (64 to 69 atoms): 12 to 178 s each on 16 vCPUs (AMD EPYC).", "r²SCAN+rVV10 single point on a slab in our DFT code, with a search for lower electronic states, 2 runs (64 to 69 atoms): 55 to 119 s each on 16 vCPUs (AMD EPYC).", "optB88-vdW single point on a slab in our DFT code, with a search for lower electronic states, 2 runs (64 to 69 atoms): 19 to 90 s each on 16 vCPUs (AMD EPYC, Intel Xeon).", "RPBE single point on a slab in our DFT code, with a search for lower electronic states, 2 runs (64 to 69 atoms): 16 to 20 s each on 16 vCPUs (AMD EPYC).", "searches for saddles and their ends with a learned potential, and not DFT (69 atoms): 19 s on one shared H100.", "rev-vdW-DF2 force constants of an adsorbate by finite differences in our DFT code (69 atoms): 255 s on 16 vCPUs (AMD EPYC)."]}